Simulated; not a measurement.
{"formula": "Zr2Se", "space_group": "C2/m", "property": "electric field gradients and quadrupole couplings", "method": {"name": "r²SCAN", "program": "dft", "known_error": "In our tests on 74 crystals, 83 quadrupole couplings of various elements lay typically 10% from the measured ones, and within 25% four times in five, though small ones can be far off."}, "notes": ["The gradients are for atoms at rest. Vzz is the tensor's principal value of largest size. A coupling is the size of eQVzz/h, for the isotope's tabulated quadrupole moment Q (Stone, IAEA, INDC(NDS)-0833, 2021). A site's number counts its element's sites in the structure's order."], "caution": "Some of these results are doubtful; see the notes after them.", "values": {"sites": {"Zr1": {"Vzz_1e21_V_per_m2": -2.57, "asymmetry": 0.46, "Vzz_axis": "at 53° to its shortest bond (to Se)", "isotope": "91Zr", "quadrupole_coupling_size_MHz": 10.9, "highest_NQR_line_MHz": 3.16}, "Zr2": {"Vzz_1e21_V_per_m2": -5.47, "asymmetry": 0.22, "Vzz_axis": "at 18° to its shortest bond (to Se)", "isotope": "91Zr", "quadrupole_coupling_size_MHz": 23.3, "highest_NQR_line_MHz": 6.92}, "Zr3": {"Vzz_1e21_V_per_m2": -4.89, "asymmetry": 0.85, "Vzz_axis": "along b", "isotope": "91Zr", "quadrupole_coupling_size_MHz": 20.8, "highest_NQR_line_MHz": 5.64}, "Zr4": {"Vzz_1e21_V_per_m2": -4.52, "asymmetry": 0.47, "Vzz_axis": "along b", "isotope": "91Zr", "quadrupole_coupling_size_MHz": 19.3, "highest_NQR_line_MHz": 5.55}, "Se1": {"Vzz_1e21_V_per_m2": 2.43, "asymmetry": 0.72}, "Se2": {"Vzz_1e21_V_per_m2": 5.15, "asymmetry": 0.35}}}, "structure": {"cell": {"a": 15.206, "b": 3.644, "c": 9.901, "beta": 90.45}, "sites": [["Zr", "4i", 0.0857, 0, 0.0813], ["Zr", "4i", 0.2174, 0, 0.3754], ["Zr", "4i", 0.2525, 0, 0.8778], ["Zr", "4i", 0.4106, 0, 0.1779], ["Se", "4i", 0.1453, 0, 0.6305], ["Se", "4i", 0.4123, 0, 0.7094]], "relaxed_in": "r²SCAN", "starting_structure": "a calculated one from the Alexandria database"}, "ground_state": {"method": "r²SCAN", "program": "dft", "energy_above_hull_meV_per_atom": 95, "magnetic_order": "none"}, "notes_on_the_results": {"notes": ["At Se1 and Se2, a coarser mesh of k-points may change the gradient by up to a quarter, or by 0.04 × 10²¹ V/m² where it is small.", "Where the asymmetry is near 1, Vzz's sign and axis say little.", "The remaining notes are on the crystal's structure and ground state.", "The crystal lies 95 meV per atom above another structure of this formula, a measured one (COD 2107069) in space group Pnnm."]}, "run_times": {"this_property": ["r²SCAN single point with electric field gradients, 2 runs (12 atoms): 13 s (400 k-points) and 20 s (800 k-points) on 16 vCPUs (AMD EPYC)."]}}